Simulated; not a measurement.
{"formula": "KHgCrF6", "space_group": "P-31c", "property": "Bader charges", "method": {"name": "r²SCAN+U (U = 1 eV on Cr), with Bader's analysis of the density", "program": "our DFT code", "known_error": "In our tests on over 100 crystals, our DFT code's and VASP's mean charges of an element differed by 0.01 e in the median, and by about 0.3 e at most, in perchlorates, where our DFT code's match a calculation with all the electrons."}, "notes": ["A Bader charge is not an oxidation state: in a salt it's usually smaller, and in an alloy it also counts how the atoms share the space.", "Our own script averages the atoms' charges, and gives any maximum of the density on a bond between two like atoms of a non-metal or metalloid to those atoms.", "The values leave out spin–orbit coupling.", "The remaining notes are on the crystal's structure and ground state.", "In our tests on five chlorides and bromides, the gap in r²SCAN with a U was up to 1.5 eV too narrow. We have tested no fluoride, whose gap may be several eV too narrow.", "r²SCAN+U can choose the wrong magnetic order, or give one to a crystal that really has none."], "values": {"mean_charges_e": {"K": 0.92, "Hg": 1.33, "Cr": 2.06, "F": -0.72}, "mean_basin_volumes_Å3": {"K": 20.7, "Hg": 19.8, "Cr": 7.5, "F": 16.4}}, "structure": {"cell": {"a": 5.745, "c": 10.56}, "sites": [["K", "2b", 0, 0, 0], ["Hg", "2c", "1/3", "2/3", 0.25], ["Cr", "2d", "2/3", "1/3", 0.25], ["F", "12i", 0.0514, 0.396, 0.6485]], "relaxed_in": "r²SCAN+U (U = 1 eV on Cr)", "starting_structure": "a calculated one from the Alexandria database"}, "ground_state": {"method": "r²SCAN+U", "program": "our DFT code", "energy_above_hull_meV_per_atom": 22, "magnetic_order": "antiferromagnetic"}, "notes_on_the_results": {"notes": ["The basins leave out 3% of the cell, where the density is under 0.001 electrons per bohr³."]}, "run_times": {"this_property": ["Our DFT code, r²SCAN+U single point with Bader charges (36 atoms, 96 k-points, spin-polarised): 56 s on 16 vCPUs (AMD EPYC)."]}}